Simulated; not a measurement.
{"formula": "Sc3MgPt2", "space_group": "P4/mmm", "property": "optical response and colour of a metal", "method": {"name": "r²SCAN", "program": "dft", "known_error": "In our tests on 21 metals, its reflectance near 633 nm missed the measured one by 4 percentage points in the median, but by 19 to 28 in copper, TiN and AuAl₂, and in an earlier test by 38 in VN."}, "notes": ["The spectrum is that of independent particles, without local fields or spin–orbit coupling. The free electrons' damping isn't calculated, but taken as 0.1 eV. The transitions between bands are smeared by 0.1 eV, and their lifetimes, which would smooth peaks and dips, are left out.", "A reflectance is a flat surface's at normal incidence, and the colour is that of its mirror reflection in daylight. They and ε are means over polarisations. The film is free-standing and has that mean ε, and the sunlight is AM1.5G. The sphere is far smaller than the wavelength, and a value for a range is a mean over photon energy. The dip is the lowest clear local minimum from 390 to 750 nm, and its place is only rough.", "The lowest plasmon is taken as the first energy at which ε₁ rises through zero with an ε₂ under 2, or under 5 if that zero is sharp. The strongest peak of energy loss can lie far higher. Over 8 eV ε₁ often grazes zero, so the plasmon can be many eV wide, and another zero could have counted. Its energy hasn't been tested against measurement."], "structure": {"cell": {"a": 3.391, "c": 10.036}, "sites": [["Sc", "1a", 0, 0, 0], ["Sc", "2g", 0, 0, 0.3071], ["Mg", "1d", 0.5, 0.5, 0.5], ["Pt", "2h", 0.5, 0.5, 0.1595]], "relaxed_in": "r²SCAN", "starting_structure": "a calculated one from the Alexandria database"}, "values": {"unscreened_plasma_energy_of_free_electrons_eV": 4.82, "least_unscreened_plasma_energy_over_polarisations_eV": 3.18, "polarisation_of_plasmon_and_onset": "across c", "lowest_plasmon_eV": 12.24, "interband_onset_eV": null, "reflectance_percent": {"450 nm": 37, "550 nm": 50, "633 nm": 55, "650 nm": 56}, "permittivity_at_633_nm": {"ε1": -4.5, "ε2": 12}, "dip_in_reflectance": {"wavelength_nm": 400, "reflectance_percent": 27}, "interband_ε2": {"0.5 eV": 52, "0.75 eV": 28, "1 eV": 27, "1.25 eV": 20, "1.5 eV": 15, "2 eV": 11, "3 eV": 5.1, "5 eV": 12}, "plasmonic_quality_−ε1/ε2_at_633_nm": 0.37, "colour_CIELAB": {"L*": 76, "a*": 0, "b*": 14, "C*": 14}, "sunlight_absorbed_by_an_opaque_piece_percent": 40, "daylight_through_a_10_nm_film_percent": 40, "width_of_hyperbolic_range_eV": 0.0, "absorption_of_a_small_sphere_in_water_um2_per_um3": {"400 to 700 nm": 28, "700 to 1350 nm": 6.7}, "mean_interband_ε2_from_800_to_2500_nm": 26}, "ground_state": {"method": "r²SCAN", "program": "dft", "energy_above_hull_meV_per_atom": 90, "magnetic_order": "none"}, "notes_on_the_results": {"notes": ["The free electrons' plasma energy is 4.82 eV (5.5 across c and 3.2 along c). The plasmon is given for light polarised across c, where the crystal conducts best. That polarisation's ε₁ first rises through zero at 2.58 eV, but with an ε₂ of 6.4 that is too damped to count as a plasmon. The lowest zero that is sharp, or has little loss, is the plasmon at 12.24 eV.", "Up to 8 eV, the mean ε₂ of the transitions between bands has a local peak of 14 at 4.8 eV. For light polarised across c, the ε₂ of the transitions between bands is already over 1 at 0.3 eV, the lowest energy that is looked at, so no onset is given. A clear window, in which it stays under 1 just above the plasmon, is looked for only where the plasmon lies under 5 eV.", "At 633 nm, depending on the polarisation, it reflects 54% across c and 57% along c, a contrast of 4 points by the unrounded values.", "Between 0.5 and 5 eV, a small sphere of it in water absorbs with its most prominent peak at 2.88 eV, where its cross-section for each volume is 38 μm² per μm³ and ε is −2.0 + 6.1i for the polarisation that absorbs most. The sphere's plasmon needs ε₁ near −3.5 and a small ε₂.", "From 2.59 eV to 3.08 eV, ε₁ is negative for one polarisation and positive for another, and that is the widest of several such stretches. But to count as hyperbolic it has to be larger in size than ε₂ in both, and no such range is 0.05 eV wide. Within that stretch it comes nearest at 2.91 eV, where ε is 1.4 + 5.2i across c and −1.7 + 5.9i along c.", "The remaining notes are on the crystal's structure and ground state.", "Another structure of this formula, one from Alexandria in space group Pmc2_1, lies 73 meV per atom below the crystal."]}, "run_times": {"this_property": ["r²SCAN single point with independent-particle optics (6 atoms, 486 k-points, 102 bands, k·p interpolation between the k-points): 66 s on 4 vCPUs (Intel Xeon)."]}}